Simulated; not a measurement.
{"formula": "BaIrO4", "space_group": "P-1", "property": "lattice thermal conductivity", "of": {"temperature_K": 300}, "method": {"name": "harmonic phonons by finite displacements in r²SCAN", "program": "Our DFT code for the forces and phonopy 4.13 for the interpolation, with our own scripts for the force constants and sums", "known_error": "In our tests of r²SCAN, 11 of 136 crystals with a measured structure had an imaginary mode, and in 7 crystals whose lowest mode was at 20i to 73i cm⁻¹, VASP's lay within 9 cm⁻¹ of it."}, "notes": ["Wavevectors q are in the reciprocal axes of the conventional cell.", "The values leave out spin–orbit coupling.", "The remaining notes are on the crystal's structure and ground state.", "The magnetic orders were compared without spin–orbit coupling, which is strong on Ir, and can change which is lowest.", "r²SCAN can choose the wrong magnetic order, or give one to a crystal that really has none."], "caution": "The crystal's structure or ground state is in some doubt; see the notes after the results.", "structure": {"cell": {"a": 5.677, "b": 6.207, "c": 6.346, "alpha": 102.33, "beta": 109.86, "gamma": 100.52}, "sites": [["Ba", "2i", 0.1447, 0.2479, 0.3365], ["Ir", "2i", 0.4966, 0.2516, 0.9962], ["O", "2i", 0.2091, 0.139, 0.7269], ["O", "2i", 0.3077, 0.9627, 0.0667], ["O", "2i", 0.3224, 0.6602, 0.6849], ["O", "2i", 0.3229, 0.5075, 0.0783]], "relaxed_in": "r²SCAN", "starting_structure": "a calculated one from the Alexandria database"}, "values": {"conductivity_W_per_m_K": null}, "ground_state": {"method": "r²SCAN", "program": "our DFT code", "energy_above_hull_meV_per_atom": 71, "magnetic_order": "antiferromagnetic", "kind_of_order_is_decided_in_this_method": false}, "notes_on_the_results": {"notes": ["No conductivity was calculated, since the Boltzmann equation needs every phonon to be real.", "There are imaginary modes at 4 of the 8 wavevectors that were calculated. The lowest calculated mode is 65i cm⁻¹ at q = (1/2, 0, 1/2). It has 35% of its kinetic energy on Ba, 34% on Ir and 30% on O, and moves the atoms mostly along b. O moves furthest. So the crystal would distort at 0 K, unless zero-point motion prevents it. Heat can make such a structure stable, which harmonic phonons can't show.", "The remaining notes are on the crystal's structure and ground state.", "The crystal's relaxation began in space group C2/c with 12 atoms in the primitive cell, and didn't keep that symmetry.", "The magnetic order is undecided, since the lowest states are too close to rank with confidence.", "Without a U, the gap in r²SCAN of a compound with moments on an open d shell can be several times too narrow."]}, "run_times": {"this_property": ["Our DFT code, r²SCAN single point, 163 runs (spin-polarised): from 29 s (24 atoms, 144 k-points) to 3.2 min (48 atoms, 72 k-points) on 16 vCPUs, summing to 3.4 h.", "Our DFT code, PBEsol+U single point, 7 runs (24 atoms, spin-polarised): from 16 s (24 k-points) to 21 s (18 k-points, light settings) on 4 vCPUs (AMD EPYC), summing to 2.1 min.", "Our DFT code, PBEsol+U single point, 2 runs (24 atoms, spin-polarised): 24 s (100 k-points) and 31 s (144 k-points) on 16 vCPUs (AMD EPYC).", "Our DFT code, PBEsol+U search for the lowest filling of the orbitals, 2 runs (24 atoms, 8 k-points, spin-polarised, light settings): 13 to 16 s each on 4 vCPUs (AMD EPYC).", "Our DFT code, PBEsol+U relaxation (24 atoms, 60 k-points, spin-polarised, 16 steps): 77 s on 16 vCPUs (AMD EPYC).", "Our DFT code, PBEsol+U single point with band energies, 2 runs (24 atoms, 100 k-points, spin-polarised): 32 s (bands at 59 k-points) and 58 s (bands at 198 k-points) on 16 vCPUs (AMD EPYC).", "Our DFT code, PBEsol+U DFPT permittivity and Born charges with their ground state (24 atoms, 100 k-points, 240-point k-mesh for the field's response in a reduced basis, spin-polarised): 8.5 min on 32 vCPUs (AMD EPYC).", "phonopy, phonon spectrum and thermal properties from given force constants (12 atoms): 6 s on 4 vCPUs (AMD EPYC).", "phonopy, phonon density of states from given force constants (12 atoms): 3 s on 4 vCPUs (AMD EPYC).", "Together these used 60 vCPU-hours."]}}